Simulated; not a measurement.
{"formula": "SrPt3Ge2", "space_group": "C2/m", "property": "band gap", "method": {"name": "HSE06, without phonons or spin–orbit coupling", "program": "dft", "known_error": "In our tests HSE06 closed several narrow gaps, of up to 0.3 eV, and an optical one of 0.75 eV. A zero can also be false where the real crystal has a lower symmetry."}, "values": {"band_gap_eV": 0.0, "band_gap_with_spin_orbit_eV": null}, "structure": {"cell": {"a": 15.329, "b": 4.185, "c": 7.866, "beta": 113.89}, "sites": [["Sr", "4i", 0.1593, 0, 0.0794], ["Pt", "4i", 0.0292, 0, 0.3444], ["Pt", "4i", 0.3203, 0, 0.5769], ["Pt", "4i", 0.3902, 0, 0.2877], ["Ge", "4i", 0.1753, 0, 0.6422], ["Ge", "4i", 0.4833, 0, 0.8299]], "relaxed_in": "r²SCAN", "starting_structure": "a calculated one from the Alexandria database"}, "ground_state": {"method": "r²SCAN", "program": "dft", "energy_above_hull_meV_per_atom": 50, "band_gap_eV": 0.0, "band_gap_with_spin_orbit_eV": 0.0, "magnetic_order": "none"}, "notes_on_the_results": {"notes": ["HSE06 with spin–orbit coupling wasn't run, since so plain a metal would have no gap with it either."]}, "run_times": {"this_property": ["HSE06 single point with band energies (12 atoms, 80 k-points, bands at 9 k-points): 89 s on 16 vCPUs (Intel Xeon)."]}}